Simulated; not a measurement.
{"formula": "Sb4O6I", "space_group": "C2/m", "property": "relaxed structure and formation energy", "method": {"name": "r²SCAN+rVV10", "program": "our DFT code", "known_error": "On layered crystals in our tests, it missed measured formation enthalpies by 0.08 eV per atom and volumes by 1.9% on average. Its competing phases and elements may have used any of our builds. Put on one zero, their energies agreed within 0.13 meV per atom in nine of ten, but about one magnetic run in fifty ended in another state."}, "notes": ["The values with spin–orbit coupling rest on a further run, with no atom moved. All the others leave it out. In our tests on six compounds, our DFT code and VASP differed by 0.01 eV per atom on average in the coupling's effect on the formation energy.", "The hull is built from a list of measured and predicted phases of these elements, in the same method. Most of those were relaxed by a learned potential and then loosely by DFT, which in a few left the potential's cell as it was.", "The states at the Fermi level are averaged over about 0.1 eV.", "A label such as Sb1 counts that element's sites, in the structure's order.", "The formation energy is relative to rhombohedral Sb, O₂ molecules and solid I₂.", "Our list of phases has no other structure of this formula, so none was compared."], "caution": "Some of these results are doubtful; see the notes after them.", "values": {"formation_energy_eV_per_atom": -1.269, "energy_above_hull_meV_per_atom": 97, "cohesive_energy_eV_per_atom": 3.97, "band_gap_eV": 0.0, "states_at_fermi_level_per_eV_per_atom": 0.25, "unenhanced_sommerfeld_coefficient_mJ_per_K2_per_mol_of_atoms": 0.6, "density_g_per_cm3": 5.84, "volume_Å3_per_atom": 18.37, "magnetic_order": "none", "formation_energy_with_spin_orbit_eV_per_atom": -1.257, "band_gap_with_spin_orbit_eV": 0.0, "states_at_fermi_level_with_spin_orbit_per_eV_per_atom": 0.24, "dimensions_of_bonding": 2, "is_polar": false, "nearest_neighbours_Å": {"Sb–O": 1.95, "Sb–I": 3.22}, "neighbours": {"Sb1": "4 O (1 at 1.98, 1 at 2.02 and 2 at 2.14 Å), 3 Sb (2 at 3.36 and 1 at 3.60 Å) and 2 I at 3.82 Å [2 more I at 4.30 Å]", "Sb2": "4 O (1 at 1.95, 1 at 1.99 and 2 at 2.13 Å), 3 I (1 at 3.22 and 2 at 3.44 Å) and 2 Sb at 3.38 Å", "Sb3": "4 O (1 at 1.97, 1 at 2.09 and 2 at 2.20 Å) [SbO₄, all to one side, with angles of 70, 85, 101 and 136°; 2 more O at 2.91 Å]", "Sb4": "4 O (1 at 1.99, 1 at 2.02 and 2 at 2.15 Å) and 1 Sb at 3.22 Å [SbO₄, all to one side, with angles of 72, 89, 99 and 143°]", "O1, O3 and O4": "3 Sb at 1.99 to 2.20 Å", "O2 and O5": "2 Sb at 1.95 to 1.99 Å (118 to 132° apart)", "O6": "3 Sb (1 at 2.02 and 2 at 2.14 Å)", "I": "5 Sb (1 at 3.22, 2 at 3.44 and 2 at 3.82 Å)"}, "lowest_mixture_of_other_formulas": [{"formula": "Sb3O4I", "space_group": "Pna2_1", "share_of_atoms": 0.727, "formation_energy_eV_per_atom": -1.289, "structure_is_from": "the Materials Project"}, {"formula": "SbO2", "space_group": "C2/c", "share_of_atoms": 0.273, "formation_energy_eV_per_atom": -1.571, "structure_is_from": "the Materials Project"}], "energy_above_that_mixture_meV_per_atom": 97}, "structure": {"cell": {"a": 18.784, "b": 4.077, "c": 11.167, "beta": 109.09}, "sites": [["Sb", "4i", 0.0105, 0, 0.2333], ["Sb", "4i", 0.1892, 0, 0.8225], ["Sb", "4i", 0.2321, 0, 0.3409], ["Sb", "4i", 0.418, 0, 0.5164], ["O", "4i", 0.0737, 0, 0.4185], ["O", "4i", 0.083, 0, 0.7208], ["O", "4i", 0.2289, 0, 0.6773], ["O", "4i", 0.2974, 0, 0.2215], ["O", "4i", 0.3109, 0, 0.5091], ["O", "4i", 0.4681, 0, 0.7067], ["I", "4i", 0.3669, 0, 0.977]], "relaxed_in": "r²SCAN+rVV10", "before_relaxation": {"source": "a calculated one from the Materials Project", "space_group": "C2/m", "cell": {"a": 19.151, "b": 4.168, "c": 11.256, "beta": 108.93}, "sites": [["Sb", "4i", 0.005, 0, 0.2311], ["Sb", "4i", 0.1911, 0, 0.8344], ["Sb", "4i", 0.2337, 0, 0.3324], ["Sb", "4i", 0.4201, 0, 0.5201], ["O", "4i", 0.0701, 0, 0.4192], ["O", "4i", 0.0866, 0, 0.7191], ["O", "4i", 0.2336, 0, 0.6906], ["O", "4i", 0.2955, 0, 0.2107], ["O", "4i", 0.3132, 0, 0.5019], ["O", "4i", 0.4685, 0, 0.7096], ["I", "4i", 0.3894, 0, 0.9774]]}}, "notes_on_the_results": {"notes": ["DFT reaches this structure both by itself and after a learned potential has taken the relaxation's first steps. No distortion of lower symmetry was looked for, except any that an order of spins or orbitals brings, so the crystal may be unstable against one.", "In a separate calculation of its elastic constants at 0 K, a strain lowered the structure's energy, so it came out mechanically unstable. These values are for it undistorted.", "The crystal's relaxation moved far from the starting structure.", "Through its 4 O and 2 I, Sb1 shares a face with 1 Sb, edges with 4 Sb, and corners with 4 Sb (Sb–I–Sb 97 to 139°). Through its 4 O and 3 I, Sb2 shares a face with 1 Sb, edges with 6 Sb, and corners with 4 Sb. Through their 4 O, Sb3 and Sb4 each share edges with 2 Sb, and corners with 3 Sb (Sb–O–Sb 118 to 143°).", "The strongest bonds, judged by their lengths, form layers, and the shortest contact between those is O–O at 2.79 Å.", "The relaxed crystal is itself among the listed phases, one from the Materials Project, and the Materials Project or the COD lists a sample in its space group.", "No lower state came from starting with parallel or opposed spins. The first, coarse run had moments, which died in the relaxation.", "Its Fermi level lies about 0.3 eV below a gap of about 2.9 eV, with 2 holes between them for every 22 atoms."]}, "run_times": {"relaxation_and_ground_state": ["The learned potential PET-MAD, first guess at the structure, which DFT may not use (22 atoms): 10 s on 4 vCPUs (Intel Xeon).", "Our DFT code, r²SCAN+rVV10 single point, 11 runs: from 8 s (22 atoms, 80 k-points, light settings) to 30 s (44 atoms, 40 k-points, spin-polarised, light settings) on 16 vCPUs, summing to 3.4 min.", "Our DFT code, r²SCAN+rVV10 relaxation, 5 runs (22 atoms): from 23 s (240 k-points, 2 steps) to 95 s (108 k-points, spin-polarised, 10 steps) on 16 vCPUs (AMD EPYC), summing to 6.1 min.", "Our DFT code, r²SCAN+rVV10 single point with band energies (22 atoms, 120 k-points, bands at 168 k-points): 30 s on 16 vCPUs (AMD EPYC).", "Our DFT code, r²SCAN+rVV10 single point with density of states (22 atoms, 60 k-points, 480-point k-mesh for the density of states): 23 s on 16 vCPUs (AMD EPYC).", "Our DFT code, r²SCAN+rVV10+SOC single point with density of states (22 atoms, 60 k-points, 480-point k-mesh for the density of states): 73 s on 16 vCPUs (AMD EPYC).", "Together these used 3.1 vCPU-hours."]}}